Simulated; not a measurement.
{"formula": "Mg5O(OH)8", "space_group": "P-3m1", "property": "effective masses", "method": {"name": "r²SCAN+rVV10 without spin–orbit coupling or phonons, as the bare bands' conductivity masses, averaged over each edge's carriers at 300 K", "program": "The DFT code and BoltzTraP2 26.3.1", "known_error": "We have no test on bands as narrow as its holes', whose masses depend strongly on the functional, and whose real carriers often hop as small polarons, while in our tests the electrons' masses of 12 semiconductors were 8% off HSE06's."}, "notes": ["A carrier's mass is the harmonic mean over directions.", "The distance to the next band is the least at one k-point, among the states within 0.1 eV of the edge.", "Values are capped at 50 mₑ. A heavier mass is only rough, and the interpolation's noise can make it far too light.", "The remaining notes are on the crystal's structure and ground state.", "The gap in r²SCAN+rVV10 is typically 20 to 30% too narrow, by our tests."], "structure": {"cell": {"a": 3.101, "c": 21.171}, "sites": [["Mg", "1a", 0, 0, 0], ["Mg", "2c", 0, 0, 0.2188], ["Mg", "2d", "1/3", "2/3", 0.4431], ["O", "1b", 0, 0, 0.5], ["O", "2d", "1/3", "2/3", 0.0494], ["O", "2d", "1/3", "2/3", 0.268], ["O", "2d", "1/3", "2/3", 0.606], ["O", "2d", "1/3", "2/3", 0.8306], ["H", "2d", "1/3", "2/3", 0.0947], ["H", "2d", "1/3", "2/3", 0.3133], ["H", "2d", "1/3", "2/3", 0.6514], ["H", "2d", "1/3", "2/3", 0.876]], "relaxed_in": "r²SCAN+rVV10", "starting_structure": "a calculated one from the Materials Project"}, "values": {"electron_mass_mₑ": 0.47, "electron_masses_by_direction_mₑ": {"in the ab plane": 0.45, "along c": 0.51}, "electron_density_of_states_mass_mₑ": 0.46, "effective_density_of_conduction_states_at_300_K_per_cm3": 7.8e+18, "conduction_bottom_at": "Γ", "distance_to_the_next_conduction_band_eV": 0.16, "hole_mass_mₑ": 3.2, "hole_masses_by_direction_mₑ": {"in the ab plane": 2.1, "along c": "over 50"}, "hole_density_of_states_mass_mₑ": 4.2, "effective_density_of_valence_states_at_300_K_per_cm3": 2.1e+20, "valence_top_at": "Γ", "distance_to_the_next_valence_band_eV": 0.0}, "ground_state": {"method": "r²SCAN+rVV10", "program": "dft", "energy_above_hull_meV_per_atom": 10, "magnetic_order": "none"}, "notes_on_the_results": {"notes": ["Holes, whose edge lies at Γ: 2.10 mₑ in the ab plane and over 100000 along c, with a harmonic mean of 3.15. Their density-of-states mass, with all bands and valleys, is 4.16 mₑ. Two bands meet at the edge, to within 5 meV."]}, "run_times": {"this_property": ["r²SCAN+rVV10 single point with band energies, 6 runs (22 atoms, 144 k-points): from 3 s (bands at 42 k-points) to 13 s (bands at 320 k-points) on 16 vCPUs, summing to 41 s.", "r²SCAN+rVV10 single point with band energies (22 atoms, 144 k-points, bands at 1 k-point): 14 s on 4 vCPUs (Intel Xeon).", "BoltzTraP2, band interpolation and Boltzmann transport (22 atoms, 4 bands, 191 irreducible k-points): 13 s on 4 vCPUs (Intel Xeon).", "Together these used 13 vCPU-minutes."]}}